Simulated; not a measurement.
{"formula": "Bi2O2Se", "space_group": "I4/mmm", "property": "the electronic and static permittivities, Born charges and optical vibrations at Γ", "method": {"name": "the dielectric response, starting from the crystal as relaxed in BLYP", "program": "our DFT code", "run_in": "BLYP", "as_run": ["Our DFT code calculated the response to a field and the vibrations at Γ by perturbation theory in BLYP, for the relaxed crystal."], "by_quantity": ["birefringence: BLYP, of the electrons alone, at long wavelengths; in size", "refractive index: BLYP, of the electrons alone, at long wavelengths"], "in_general": "Perturbation theory gives the electronic permittivity and, except in most magnets, the Born charges. Where it can't take the ground state's functional, another stands in. Harmonic vibrations give the ions' part. Against measurements, r²SCAN's electronic permittivity was typically 5% off (HSE06's 2%), at worst 31% high or 66% low, and the top frequency 3%. Across 120 crystals, r²SCAN's static permittivity was typically 4% off below 20, and 21% above. Our DFT code gives the electrons' response and force constants. A repeat uses VASP. Our own scripts take slopes where runs give only forces or Berry phases, impose symmetry and sum rules, find the modes, and apply Gonze and Lee's formulas."}, "notes": ["Our DFT code calculated the response to a field and the vibrations at Γ by perturbation theory in BLYP, for the relaxed crystal."], "caution": "Some of these results are doubtful; see the notes after them.", "structure": {"cell": {"a": 3.99, "c": 12.757}, "sites": [["Bi", "4e", 0, 0, 0.3504], ["O", "4d", 0, 0.5, 0.25], ["Se", "2a", 0, 0, 0]], "relaxed_in": "BLYP", "starting_structure": "a calculated one from the Materials Project"}, "values": {"electronic_permittivity": 12.7, "static_permittivity": null, "refractive_index": 3.564, "birefringence": 0.502, "lowest_optical_vibration_at_Γ_in_cm⁻¹": -50, "highest_vibration_at_Γ_without_the_longitudinal_shift_in_cm⁻¹": 396, "highest_vibration_at_Γ_with_the_longitudinal_shift_in_cm⁻¹": 459}, "notes_on_the_results": {"notes": ["Electronic permittivity ε∞, with the ions held: 13.87 in the plane of a and b and 10.38 along c, with a mean of 12.70. Well below the gap and above the vibrations, the mean gives a refractive index of 3.564, and the birefringence is 0.502, with the lower index for a field along c. In BLYP, whose gaps are usually too narrow, the least direct gap is only 1.13 eV, and spin–orbit coupling is left out, so the index and the figures that follow from it may be far off.", "Born charges in e, as means over directions: Bi +5.94, O −3.92, Se −4.04 (principal values −4.40, −4.40 and −3.31).", "The static permittivity is too unsure to count as a result. A vibration at Γ is imaginary, at 50i cm⁻¹, so in BLYP the crystal would distort, unless zero-point motion or heat holds it. The ions' response holds only at a minimum. Moving the atoms along the vibration at 50i cm⁻¹ would lower the space group to Imm2 or Fmm2, or further, depending on how its components are combined. From the electrons and the real vibrations alone, the static permittivity would be 30.2 in the plane of a and b and 878 along c, with a mean of 313.", "Optical vibrations at Γ, without the longitudinal shift, in cm⁻¹: 50i* (×2), 18*, 57 (×2), 150, 229* (×2), 322, 353*, 396 (×2). Those marked * are infrared-active. The lowest one's kinetic energy is 79% Se and 18% Bi, and the highest one's 100% O. With the field that a long polar wave brings, the highest frequency in any direction is 459 cm⁻¹, and that vibration's kinetic energy is 93% O."], "on_the_method": {"caveats": ["In BLYP, whose gaps are usually too narrow, the least direct gap is only 1.13 eV, and spin–orbit coupling is left out, so the index and the figures that follow from it may be far off.", "The static permittivity is too unsure to count as a result. A vibration at Γ is imaginary, at 50i cm⁻¹, so in BLYP the crystal would distort, unless zero-point motion or heat holds it."]}}, "run_times": {"this_calculation": ["Our DFT code, BLYP DFPT Γ-point phonons, permittivity and Born charges with their ground state (5 atoms, 243 k-points, 864-point k-mesh for the field's response in a reduced basis): 7.0 min on 4 vCPUs (Intel Xeon)."]}}